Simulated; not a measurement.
{"formula": "PrRhGe3", "space_group": "I4mm", "property": "surface energy and work function", "of": {"face": "(0 0 1)", "terminations": ["Pr, with Ge at 0.79 Å beneath it as cut", "Rh, with 2 Ge at 1.03 Å beneath it as cut"]}, "method": {"name": "r²SCAN on a slab", "program": "our DFT code", "known_error": "In our r²SCAN tests, work functions were 0.2 eV too low on average and up to 0.7 (37 faces of 16 crystals), and five elements' mean surface energies within 21% of measurement; compounds' are untested."}, "notes": ["The surface stress is rough: in our test on one face of a metal, it went from 0.8 to 1.9 N/m with the mesh and the thickness.", "The cut breaks 20.5 Pr–Ge (3.44 Å), 20.5 Pr–Rh (3.51 Å) and 5.1 Rh–Ge (2.40 Å) bonds per nm², for the two new faces together.", "The slab's two sides differ, so its energy and stress are their means, and any pair of numbers is in the order of the terminations.", "The slab is bare and stoichiometric. A learned potential (PET-OMat) chose its cut and starting positions, from which r²SCAN relaxed it, with its middle held. A reconstruction may have been missed, and no other thickness was tried.", "The remaining notes are on the crystal's structure and ground state.", "Pr is calculated as trivalent, with its 4f electrons held in the core, so their moment and levels are left out. Its PAW file is pslibrary's, regenerated with an added f projector that was set by agreement with VASP."], "structure": {"cell": {"a": 4.418, "c": 10.046}, "sites": [["Pr", "2a", 0, 0, 0], ["Rh", "2a", 0, 0, 0.3404], ["Ge", "2a", 0, 0, 0.579], ["Ge", "4b", 0, 0.5, 0.2377]], "relaxed_in": "r²SCAN", "starting_structure": "a calculated one from the Materials Project", "slab": {"atoms": 15, "thickness_A": 15.1, "surface_cell": {"a": 4.42, "b": 4.42, "gamma": 90.0}}}, "values": {"mean_surface_energy_J_per_m2": 1.43, "work_function_eV": [2.84, 4.57], "mean_tensile_surface_stress_averaged_over_directions_N_per_m": 0.4, "outer_atoms_move_out_from_slab_middle_A": [{"Pr": -0.22}, {"Rh": -0.1}]}, "ground_state": {"method": "r²SCAN", "program": "our DFT code", "energy_above_hull_meV_per_atom": 0, "magnetic_order_without_4f_moments": "none"}, "run_times": {"this_property": ["The learned potential PET-OMat, first guess at the structure, which DFT may not use (5 atoms): 8 s on 4 vCPUs (Intel Xeon).", "The learned potential PET-OMat, screening and relaxations of candidate slabs, 3 runs (at most 112 atoms): from 31 s (1 face) to 2.4 min (12 faces) on 16 vCPUs, summing to 3.7 min.", "Our DFT code, r²SCAN relaxation in a fixed cell (30 atoms, 36 k-points, cell with vacuum, 5 steps): 2.6 min on 4 vCPUs (Intel Xeon 6975P-C).", "Our DFT code, r²SCAN single point, 3 runs: from 60 s (5 atoms, 2,340 k-points) to 3.0 min (30 atoms, 78 k-points, cell with vacuum) on 4 vCPUs (Intel Xeon), summing to 5.3 min.", "Our DFT code, r²SCAN relaxation in a fixed cell, 3 runs (cell with vacuum): from 23 s (15 atoms, 81 k-points, 6 steps) to 2.4 min (40 atoms, 35 k-points, 5 steps) on 16 vCPUs (AMD EPYC), summing to 3.6 min.", "Our DFT code, r²SCAN single point, 2 runs: 15 s (5 atoms, 13×13×13 k-mesh) and 42 s (15 atoms, 169 k-points, cell with vacuum) on 4 vCPUs (AMD EPYC).", "Our DFT code, r²SCAN single point, 3 runs: from 40 s (20 atoms, 169 k-points, cell with vacuum) to 2.1 min (40 atoms, 70 k-points, cell with vacuum) on 16 vCPUs (AMD EPYC), summing to 3.7 min.", "Together these used 3.5 vCPU-hours.", "These runs were for 4 cuts of its faces together."]}}